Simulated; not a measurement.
{"formula": "Hf3AlN", "space_group": "Cmcm", "property": "electric field gradients and quadrupole couplings", "method": {"name": "r²SCAN", "program": "dft", "known_error": "In our tests on 74 crystals, 83 quadrupole couplings of various elements lay typically 10% from the measured ones, and within 25% four times in five, though small ones can be far off."}, "notes": ["The gradients are for atoms at rest. Vzz is the tensor's principal value of largest size. A coupling is the size of eQVzz/h, for the isotope's tabulated quadrupole moment Q (Stone, IAEA, INDC(NDS)-0833, 2021). A site's number counts its element's sites in the structure's order.", "Spin–orbit coupling is left out, which can move the gradients at and beside Hf. In our tests it moved some heavy elements' by next to nothing, and Bi's in Bi₂Se₃ by over half."], "caution": "Some of these results are doubtful; see the notes after them.", "structure": {"cell": {"a": 3.308, "b": 11.345, "c": 8.857}, "sites": [["Hf", "4c", 0, 0.0434, 0.25], ["Hf", "8f", 0, 0.3714, 0.0421], ["Al", "4c", 0, 0.7469, 0.25], ["N", "4a", 0, 0, 0]], "relaxed_in": "r²SCAN", "starting_structure": "a calculated one from the Materials Project"}, "values": {"sites": {"Hf1": {"Vzz_1e21_V_per_m2": 29.9, "asymmetry": 0.23, "isotope": "177Hf", "quadrupole_coupling_size_MHz": 2438, "highest_NQR_line_MHz": 520}, "Hf2": {"Vzz_1e21_V_per_m2": 13.5, "asymmetry": 0.37, "isotope": "177Hf", "quadrupole_coupling_size_MHz": 1099, "highest_NQR_line_MHz": 232}, "Al": {"Vzz_1e21_V_per_m2": 2.69, "asymmetry": 0.62, "Vzz_axis": "along a", "isotope": "27Al", "quadrupole_coupling_size_MHz": 9.53, "highest_NQR_line_MHz": 2.69}, "N": {"Vzz_1e21_V_per_m2": -0.63, "asymmetry": 0.54, "isotope": "14N", "quadrupole_coupling_size_MHz": 0.309, "highest_NQR_line_MHz": 0.274}}}, "ground_state": {"method": "r²SCAN", "program": "dft", "energy_above_hull_meV_per_atom": 0, "magnetic_order": "none"}, "notes_on_the_results": {"notes": ["By Löwdin's projections, Al's p orbital along the axis of Vzz holds 0.73 electrons, and the two across it 0.93 each on average. These counts move charge from anions to cations, so they compare only between sites with like neighbours, and to about 0.03 electron. So small an imbalance says little about the gradient.", "At Hf1, Hf2 and N, a coarser mesh of k-points may change the gradient by up to a quarter, or by 0.04 × 10²¹ V/m² where it is small."]}, "run_times": {"this_property": ["r²SCAN single point with electric field gradients, 2 runs (10 atoms): 15 s (1,176 k-points) and 19 s (2,430 k-points) on 16 vCPUs (AMD EPYC).", "r²SCAN single point (10 atoms, 600 k-points): 42 s on 4 vCPUs (Intel Xeon).", "Together these used 12 vCPU-minutes."]}}